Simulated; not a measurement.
{"formula": "Y11Co4Ga9", "space_group": "Cmmm", "property": "electric field gradients and quadrupole couplings", "method": {"name": "r²SCAN", "program": "dft", "known_error": "In our tests on 74 crystals, none a known magnet or with a U, 83 quadrupole couplings lay typically 10% from the measured ones, but small ones can be far off, and in four salts with nearly degenerate d orbitals Fe's Mössbauer splittings were mostly 1.6 to 3 times too large."}, "notes": ["The gradients are for atoms at rest. Vzz is the tensor's principal value of largest size. A coupling is the size of eQVzz/h, for the isotope's tabulated quadrupole moment Q (Stone, IAEA, INDC(NDS)-0833, 2021). A site's number counts its element's sites in the structure's order.", "The gradients are those of the magnetic state, whose order, uneven filling of the orbitals or slight distortion can give a site a gradient or an asymmetry that the structure's symmetry forbids. Where it makes a site's atoms differ, the largest is given. An NQR line leaves out the hyperfine field of that order, which would split it.", "The remaining notes are on the crystal's structure and ground state.", "r²SCAN puts the magnetic metals Cr, Fe and Co too low in energy beside many of their compounds, so one that has been made can seem unstable, most of all where that element is among its competing phases.", "r²SCAN can give a metal moments that are too large, or that the real one lacks, and can choose the wrong order."], "caution": "Some of these results are doubtful; see the notes after them.", "structure": {"cell": {"a": 13.768, "b": 20.624, "c": 3.543}, "sites": [["Y", "2a", 0, 0, 0], ["Y", "4g", 0.3102, 0, 0], ["Y", "4i", 0, 0.1688, 0], ["Y", "4i", 0, 0.3754, 0], ["Y", "8p", 0.2412, 0.1708, 0], ["Co", "8q", 0.1571, 0.3972, 0.5], ["Ga", "2c", 0.5, 0, 0.5], ["Ga", "8q", 0.1011, 0.2712, 0.5], ["Ga", "8q", 0.1523, 0.0685, 0.5]], "relaxed_in": "r²SCAN", "starting_structure": "a calculated one from the Alexandria database"}, "values": {"sites": {"Y1": {"Vzz_1e21_V_per_m2": 6.72, "asymmetry": 0.39}, "Y2": {"Vzz_1e21_V_per_m2": 5.4, "asymmetry": 0.29}, "Y3": {"Vzz_1e21_V_per_m2": 4.14, "asymmetry": 0.05}, "Y4": {"Vzz_1e21_V_per_m2": 5.52, "asymmetry": 0.14}, "Y5": {"Vzz_1e21_V_per_m2": -4.54, "asymmetry": 0.99}, "Co": {"Vzz_1e21_V_per_m2": 10.9, "asymmetry": 0.53, "isotope": "59Co", "quadrupole_coupling_size_MHz": 110, "highest_NQR_line_MHz": 22.9}, "Ga1": {"Vzz_1e21_V_per_m2": 4.98, "asymmetry": 0.06, "Vzz_axis": "along c", "isotope": "69Ga", "quadrupole_coupling_size_MHz": 20.6, "highest_NQR_line_MHz": 10.3}, "Ga2": {"Vzz_1e21_V_per_m2": -5.61, "asymmetry": 0.8, "Vzz_axis": "towards a neighbouring Co", "isotope": "69Ga", "quadrupole_coupling_size_MHz": 23.2, "highest_NQR_line_MHz": 12.8}, "Ga3": {"Vzz_1e21_V_per_m2": -5.76, "asymmetry": 0.6, "Vzz_axis": "towards a neighbouring Co", "isotope": "69Ga", "quadrupole_coupling_size_MHz": 23.8, "highest_NQR_line_MHz": 12.6}}}, "ground_state": {"method": "r²SCAN", "program": "dft", "energy_above_hull_meV_per_atom": 107, "magnetic_order": "antiferromagnetic", "kind_of_order_is_decided_in_this_method": false}, "notes_on_the_results": {"notes": ["By Löwdin's projections, Ga1's p orbital along the axis of Vzz holds 0.73 electrons, and the two across it 0.92 each on average; Ga2's p orbital along the axis of Vzz holds 0.91 electrons, and the two across it 0.76 each on average; Ga3's p orbital along the axis of Vzz holds 0.89 electrons, and the two across it 0.76 each on average. These counts move charge from anions to cations, so they compare only between sites with like neighbours, and to about 0.03 electron. In our tests an imbalance of under 0.2 electron followed the gradient poorly.", "At Y1, Y2, Y3, Y4, Y5 and Co, a coarser mesh of k-points may change the gradient by up to a quarter, or by 0.04 × 10²¹ V/m² where it is small.", "Where the asymmetry is near 1, Vzz's sign and axis say little.", "The remaining notes are on the crystal's structure and ground state.", "The magnetic order is undecided, since the lowest states are too close to rank with confidence."]}, "run_times": {"this_property": ["r²SCAN single point with electric field gradients, 2 runs (24 atoms, spin-polarised): 4.9 min (168 k-points) and 6.3 min (432 k-points) on 16 vCPUs (Intel Xeon).", "r²SCAN single point (24 atoms, 168 k-points, spin-polarised): 3.5 min on 16 vCPUs (Intel Xeon).", "Together these used 3.9 vCPU-hours."]}}